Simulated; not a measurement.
{"formula": "C24H22N4O6", "space_group": "P-1", "property": "spin–orbit splittings at the band edges", "method": {"name": "r²SCAN with spin–orbit coupling", "program": "dft", "known_error": "In our tests on 11 semiconductors with no atom heavier than tellurium, r²SCAN's split-off energies were typically 5% under the measured ones (in Carrier and Wei, arXiv:cond-mat/0403409), while its gaps are usually too narrow, and its spin splittings have had only one test against measurement (Sakano et al., arXiv:1205.3005)."}, "notes": ["The bands, and so the gap, were made self-consistent with spin–orbit coupling, with no atom moved.", "The crystal has an inversion, which with time reversal keeps every level twofold, so no band's spins are split.", "Coordinates of k are in the reciprocal axes of the conventional cell.", "The remaining notes are on the crystal's structure and ground state.", "In a crystal of molecules, the gap in r²SCAN+rVV10 was typically 35 to 45% narrower than by G₀W₀ in our tests."], "structure": {"cell": {"a": 5.559, "b": 9.122, "c": 10.744, "alpha": 67.89, "beta": 84.58, "gamma": 86.18}, "sites": [["C", "2i", 0.0079, 0.0358, 0.05], ["C", "2i", 0.1577, 0.9107, 0.7544], ["C", "2i", 0.1719, 0.9824, 0.8451], ["C", "2i", 0.2049, 0.1253, 0.0468], ["C", "2i", 0.2134, 0.1972, 0.138], ["C", "2i", 0.256, 0.342, 0.5576], ["C", "2i", 0.2714, 0.4019, 0.657], ["C", "2i", 0.3378, 0.7274, 0.2959], ["C", "2i", 0.3508, 0.7881, 0.3952], ["C", "2i", 0.4453, 0.2468, 0.5301], ["C", "2i", 0.475, 0.3688, 0.7318], ["C", "2i", 0.4959, 0.4261, 0.8422], ["H", "2i", 0.0966, 0.3668, 0.5012], ["H", "2i", 0.1199, 0.4728, 0.6776], ["H", "2i", 0.1805, 0.7525, 0.2381], ["H", "2i", 0.2063, 0.5831, 0.7873], ["H", "2i", 0.204, 0.8599, 0.4191], ["H", "2i", 0.2914, 0.9177, 0.6724], ["H", "2i", 0.3277, 0.0536, 0.8309], ["H", "2i", 0.2815, 0.2202, 0.3893], ["H", "2i", 0.3559, 0.1436, 0.972], ["H", "2i", 0.358, 0.271, 0.1376], ["H", "2i", 0.3283, 0.5661, 0.9379], ["O", "2i", 0.0342, 0.256, 0.3176], ["O", "2i", 0.3424, 0.6292, 0.0779], ["O", "2i", 0.4364, 0.1866, 0.4347], ["N", "2i", 0.0316, 0.1809, 0.2349], ["N", "2i", 0.3311, 0.5344, 0.8555]], "relaxed_in": "r²SCAN+rVV10", "starting_structure": "a measured one from the Crystallography Open Database"}, "values": {"r²SCAN_gap_without_the_coupling_eV": 2.01, "r²SCAN_gap_with_the_coupling_eV": 2.01, "valence_top_at": "Γ", "conduction_bottom_at": "zone-boundary point k = (0.5, 0.5, 0.5)", "valence_spin_splitting_meV": 0, "valence_spin_splitting_coefficient_α_eV_Å": 0, "conduction_spin_splitting_meV": 0, "conduction_spin_splitting_coefficient_α_eV_Å": 0}, "ground_state": {"method": "r²SCAN+rVV10", "program": "dft", "energy_above_hull_meV_per_atom": 239, "magnetic_order": "none"}, "notes_on_the_results": {"notes": ["Without the coupling, neither edge is a threefold level that lies clear of the other bands, so no split-off energy is given.", "The remaining notes are on the crystal's structure and ground state.", "Its volume ends 7% smaller than in the measured structure from which it began. The calculation leaves out thermal and zero-point expansion."]}, "run_times": {"this_property": ["r²SCAN single point, 2 runs (56 atoms): 5 s (24 k-points) and 18 s (84 k-points) on 16 vCPUs (AMD EPYC).", "r²SCAN single point with band energies, 3 runs (56 atoms, 24 k-points): from 12 s (bands at 52 k-points) to 19 s (bands at 81 k-points) on 16 vCPUs, summing to 45 s.", "r²SCAN+SOC single point with band energies (56 atoms, 24 k-points, with a search for the band edges over many further k-points): 23 s on 16 vCPUs (AMD EPYC).", "Together these used 24 vCPU-minutes."]}}